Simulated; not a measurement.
{"formula": "Li6CrCl8", "space_group": "I4/mmm", "property": "Bader charges", "method": {"name": "r²SCAN+U (U = 1 eV on Cr), with Bader's analysis of the density", "program": "our DFT code", "known_error": "In our tests on over 100 crystals, our DFT code's and VASP's mean charges of an element differed by 0.01 e in the median, and by about 0.3 e at most, in perchlorates, where our DFT code's match a calculation with all the electrons."}, "notes": ["Sites are numbered by element in the order of the structure's list, and are given only where an element's atoms differ by 0.05 e or more.", "A Bader charge is not an oxidation state: in a salt it's usually smaller, and in an alloy it also counts how the atoms share the space.", "Our own script averages the atoms' charges, and gives any maximum of the density on a bond between two like atoms of a non-metal or metalloid to those atoms.", "The remaining notes are on the crystal's structure and ground state.", "In our tests on five chlorides and bromides, the gap in r²SCAN with a U was up to 1.5 eV too narrow.", "r²SCAN+U can choose the wrong magnetic order, or give one to a crystal that really has none.", "With a U, an order of the d orbitals can distort a crystal far more than it really does."], "values": {"mean_charges_e": {"Li": 0.92, "Cr": 1.38, "Cl": -0.86}, "charges_of_unlike_sites_e": {"Cl1": -0.91, "Cl2": -0.88, "Cl3": -0.82}, "mean_basin_volumes_Å3": {"Li": 3.7, "Cr": 11.1, "Cl": 29.8}}, "structure": {"cell": {"a": 7.184, "c": 10.532}, "sites": [["Li", "4c", 0, 0.5, 0], ["Li", "8f", 0.25, 0.25, 0.25], ["Cr", "2a", 0, 0, 0], ["Cl", "4d", 0, 0.5, 0.25], ["Cl", "4e", 0, 0, 0.2566], ["Cl", "8h", 0.2382, 0.2382, 0]], "relaxed_in": "r²SCAN+U (U = 1 eV on Cr)", "starting_structure": "a calculated one from the Alexandria database"}, "ground_state": {"method": "r²SCAN+U", "program": "our DFT code", "energy_above_hull_meV_per_atom": 8, "magnetic_order": "ferromagnetic"}, "notes_on_the_results": {"notes": ["The remaining notes are on the crystal's structure and ground state.", "The crystal's relaxation began in space group Fm-3m with 15 atoms in the primitive cell, and didn't keep that symmetry.", "The spins lie 7.2 Å or more apart and hardly couple, so they would be paramagnetic at all but the lowest temperatures."]}, "run_times": {"this_property": ["Our DFT code, r²SCAN+U single point with Bader charges (15 atoms, 256 k-points, spin-polarised): 25 s on 16 vCPUs (Intel Xeon)."]}}